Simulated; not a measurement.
{"what": "The least recoil energy that knocks Si off a surface, as in sputtering and in the ion step of plasma atomic layer etching", "surface": "bare β-Si₃N₄(10-10), then modified (2 N replaced by 3 O: 4 in the cell, or 3.0 per nm²)", "kick": "It's given to the Si atom, along the outward normal.", "series": "Other records change the material, its ending, the modifier, its coverage, the kicked atoms or the angle.", "method": "Born–Oppenheimer molecular dynamics in plane-wave PAW DFT, with r²SCAN in VASP, a cutoff of 400 eV and no dipole correction. It has Γ alone, Gaussian smearing of 0.08 eV, whose free energy it follows, and the PAW files H, N, O and Si.", "search": "The kicked atoms are given one common velocity, and the rest start still, at 0 K. Velocity Verlet moves them on VASP's forces, with no thermostat and a time step that keeps each move under about 0.1 Å. As bonds stretch, the electrons are solved again from spin-polarised starts, and a lower state is taken. A trial near the threshold then goes back to about where that state became the lower. The energy that it still gains is added to the outward motion of the kicked atoms and their ligands. A trial ends once the leading atom has turned back, or has come clear, with whatever it carries, by 2.5 Å more than the covalent radii's sum and at least 4 Å, or by 0.8 Å less once it's over the whole slab and pulled by under 0.2 eV/Å. One that does neither in 1.6 ps or 700 steps, or that nears the slab's next image, counts as not leaving. One that is clear counts as leaving if it has energy to spare. That is its kinetic energy along the normal, less the binding that remains and the numerical drift of the total energy, of which a hot molecule, or one with atoms that weren't kicked, is charged only its rise's share. The binding comes from the slab and the fragment calculated apart, each neutral and as it stands. Kicks are tried until one that takes it off and one that doesn't lie within 6%. That assumes that a stronger kick never does less, which can fail where the atom runs into others or can take them with it. Where that seemed likely, a weaker kick was tried too.", "limits": "This is one site and one direction, and counts only the first flight. What leaves is taken to be neutral, and the electrons stay in their lowest state that was found. Their total spin is free to change, which a real flight may be too quick for, and would then cost more. There are no vibrations, which would spread the threshold, and no spin–orbit coupling, which would lower it for a heavy open-shell atom. It isn't the ion energy at which sputtering begins, since an ion passes on only part of its energy, and that has to be turned outwards.", "check_against_measurements": "Three thresholds in r²SCAN were checked against electron-beam damage. A threshold's largest part is the energy to free an atom, which was checked by 24 elements' cohesive energies, without zero-point or spin–orbit terms. In r²SCAN those are a mean of 0.36 eV (6%) off, and the differences between elements 0.51 eV (25%), of which 94% have the right sign. The three thresholds meet the marks that were set beforehand, and those differences miss theirs, of 20%. Neither check has a surface of this sort, so it's unchecked.", "slab": "H₁₂N₄₀O₁₂Si₃₆, over 132 Å². The slab was cut from the bulk crystal, with six planes of Si. Its lowest layers are held at the bulk's places, and their cut bonds are capped with H. Its top was annealed with the learned potential PET-MAD-S 1.6, and r²SCAN+rVV10 then chose among several forms. Of the surface before its modification: This is the cleaved face, on which half of the threefold Si atoms have sunk towards a fourth N. It has states in the gap. The modified layer is the lowest, in r²SCAN+rVV10 in our DFT code, of those that learned potentials proposed after 14,055 trial structures. A plasma leaves a layer that is less ordered, and often thicker. Its lattice is r²SCAN+rVV10's, from our DFT code. Its free atoms were relaxed in r²SCAN in VASP, to a largest force of 0.04 eV/Å.", "threshold_in_r²SCAN": {"eV": 21.2, "between_eV": [20.93, 22.08], "found": "where the spare energy vanishes, by interpolation", "the_Si_leaves_just_above_it_as": "Si", "ratio_to_the_frozen_removal_energy": 1.15}, "the_kicked_atoms": {"about": "In r²SCAN, before the kick. Bonds are judged by distance, up to 1.25 times the covalent radii's sum, but none is counted between a compound's cations, and only one for an H on a non-metal. Bader's charges scatter by about 0.1 e between like atoms.", "kicked_mass_Da": 28.1, "depth_of_the_Si_under_the_highest_atom_Å": 1.04, "bonds_to_the_rest_Å": {"Si–N": [1.74], "Si–O": [1.65, 1.69, 1.71]}, "in_the_way": "Going straight, a kicked Si would pass 1.45 Å from O 84. They're 1.71 Å apart at rest, and their covalent radii sum to 1.77. So it probably has to squeeze past, and the threshold may not be a measure of its bonds alone.", "Bader_charges_e": {"the_kicked_Si": 3.16, "mean_of_the_atoms_that_hold_it": {"N": -2.28, "O": -1.6}}, "the_slab's_gap_on_these_k_points_eV": 3.65}, "frozen_removal_energy": {"about": "The energy to take the kicked atoms far away with every atom frozen, theirs and the slab's, as single points on the r²SCAN structure. The slab and the free atoms are each neutral, and each the lowest that a few starting spins led to. The other methods start from r²SCAN's electronic states, and only rVV10 has long-range dispersion. Nothing relaxes, so it's more than a desorption energy.", "eV": {"r²SCAN": 18.37, "r²SCAN+rVV10": 18.53, "PBEsol": 18.44, "RPBE": 16.7, "HSE06": 18.59}, "the_methods": "agree that it costs energy", "spread_eV": 1.9, "spread_%_of_r²SCAN's": 10.3, "moments_in_r²SCAN_μB": {"free Si": 2, "the slab that is left": 3.98}}, "trials_in_r²SCAN": [{"kick_eV": 20.93, "outcome": "Si comes clear, but would fall back", "after_fs": 127, "steps_calculated": 76, "highest_rise_Å": 5.15, "kinetic_energy_along_the_normal_eV": 0.2, "binding_that_remains_eV": 0.46, "spare_eV": -0.27, "gained_by_changes_of_spin_state_eV": 0.01, "drift_of_the_total_energy_%_of_the_kick": 0.1}, {"kick_eV": 22.08, "outcome": "Si leaves", "after_fs": 90, "steps_calculated": 67, "highest_rise_Å": 5.29, "kinetic_energy_along_the_normal_eV": 1.48, "binding_that_remains_eV": 0.52, "spare_eV": 0.91, "gained_by_changes_of_spin_state_eV": 0.01, "drift_of_the_total_energy_%_of_the_kick": 0.2}, {"kick_eV": 26.02, "outcome": "Si leaves", "after_fs": 60, "steps_calculated": 59, "highest_rise_Å": 5.24, "kinetic_energy_along_the_normal_eV": 6.18, "binding_that_remains_eV": 0.68, "spare_eV": 5.37, "gained_by_changes_of_spin_state_eV": 0.01, "drift_of_the_total_energy_%_of_the_kick": 0.5}], "the_slowest_flight_that_left": {"about": "In r²SCAN, after the kick of 22.08 eV. The rise, the kinetic energy and the pull are along the normal, for the centre of mass of the kicked atoms with any ligands that hung on them, less any that have broken away. Their moment is that within the PAW spheres, which hold only part of it.", "columns": ["fs", "rise_Å", "kinetic_energy_eV", "the_cell's_potential_energy_eV", "pull_back_eV_per_Å", "moment_μB"], "rows": [[4.48, 0.54, 18.75, 3.26, 10.3, 0.0], [9.55, 1.07, 14.26, 6.96, 3.4, 0.26], [14.19, 1.52, 12.62, 8.29, 3.09, 0.15], [20.14, 2.05, 10.81, 10.01, 4.45, 0.0], [26.73, 2.58, 7.99, 12.38, 5.77, 0.01], [33.18, 3.02, 5.53, 14.31, 5.12, 0.11], [42.68, 3.54, 3.5, 15.71, 2.81, 0.3], [54.22, 4.05, 2.38, 16.25, 1.72, 0.36], [67.65, 4.55, 1.78, 16.32, 0.79, 0.44], [82.33, 5.04, 1.53, 16.39, 0.29, 0.5]], "hardest_pull_eV_per_Å": 10.42, "at_a_rise_of_Å": 0.63, "as_Si_comes_clear": {"angle_from_the_normal_deg": 25, "kinetic_energy_of_its_sideways_motion_eV": 0.33, "kinetic_energy_of_the_slab_eV": 3.92, "largest_move_of_an_atom_of_the_slab_Å": 2.15}}, "least_energy_of_a_particle_that_could_give_the_kick": {"about": "By the kinematics of one elastic head-on collision, from the r²SCAN threshold. They hold only for one direct hit from behind the atom, as by an electron that has crossed a thin foil, and aren't thresholds for a plasma's ions.", "an_ion_eV": {"He": 48.5, "Ne": 21.8, "Ar": 21.9, "Kr": 28.2, "Xe": 36.5}, "an_electron_keV": 223.0}, "tests_of_the_method": {"The frozen removal energy in r²SCAN on a shifted 2×2 mesh": {"eV": 18.38, "difference_eV": 0.0, "difference_%": 0.0}}, "structure": {"about": "In Å, with atoms counted from 0.", "cell": [[11.558, 0.0, 0.0], [-1.572, 11.451, 0.0], [0.0, 0.0, 22.2]], "symbols": ["Si", "Si", "Si", "Si", "Si", "Si", "N", "N", "N", "N", "N", "N", "N", "N", "N", "N", "N", "N", "N", "N", "N", "N", "N", "N", "Si", "Si", "Si", "Si", "Si", "Si", "Si", "Si", "Si", "Si", "Si", "Si", "H", "H", "H", "H", "H", "H", "H", "H", "H", "H", "H", "H", "N", "N", "N", "N", "N", "N", "N", "N", "N", "N", "Si", "Si", "Si", "Si", "Si", "Si", "Si", "Si", "Si", "Si", "Si", "Si", "N", "N", "N", "N", "N", "N", "N", "N", "Si", "Si", "Si", "Si", "Si", "Si", "O", "O", "O", "N", "O", "N", "N", "O", "O", "O", "N", "O", "O", "O", "O", "O"], "positions": [[8.683, 2.225, 3.477], [10.872, 0.317, 3.477], [6.495, 4.134, 3.477], [-0.071, 9.859, 3.477], [2.118, 7.951, 3.477], [4.306, 6.042, 3.477], [5.232, 0.477, 3.956], [5.848, 10.02, 3.956], [3.044, 2.386, 3.956], [8.037, 8.111, 3.956], [10.225, 6.203, 3.956], [0.855, 4.294, 3.956], [7.058, 2.571, 3.975], [9.247, 0.663, 3.975], [4.87, 4.48, 3.975], [9.863, 10.205, 3.975], [0.493, 8.297, 3.975], [2.681, 6.388, 3.975], [3.159, 9.145, 4.179], [5.348, 7.237, 4.179], [0.971, 11.054, 4.179], [7.536, 5.328, 4.179], [9.725, 3.42, 4.179], [0.355, 1.511, 4.179], [2.614, 10.729, 4.629], [4.802, 8.82, 4.629], [1.998, 1.186, 4.629], [6.991, 6.912, 4.629], [9.18, 5.004, 4.629], [-0.19, 3.095, 4.629], [6.138, 1.516, 4.997], [6.754, 11.059, 4.997], [3.95, 3.425, 4.997], [8.943, 9.15, 4.997], [-0.427, 7.242, 4.997], [1.761, 5.333, 4.997], [4.838, 0.961, 3.159], [5.454, 10.504, 3.159], [2.649, 2.87, 3.159], [7.642, 8.595, 3.159], [9.831, 6.686, 3.159], [0.461, 4.778, 3.159], [8.768, 2.326, 2.0], [10.956, 0.417, 2.0], [6.58, 4.234, 2.0], [0.014, 9.96, 2.0], [2.203, 8.051, 2.0], [4.391, 6.142, 2.0], [7.242, 0.597, 5.961], [7.864, 10.145, 5.976], [5.066, 2.508, 5.951], [10.056, 8.242, 5.954], [0.683, 6.327, 5.966], [2.872, 4.419, 5.947], [2.702, 10.867, 6.348], [4.967, 8.867, 6.354], [2.269, 1.309, 6.311], [0.037, 3.254, 6.295], [3.838, 9.881, 7.183], [5.963, 7.885, 7.399], [3.177, 0.286, 7.374], [8.199, 5.964, 7.328], [10.479, 4.088, 7.289], [1.134, 2.273, 7.149], [7.227, 0.655, 7.709], [7.839, 10.193, 7.729], [5.036, 2.53, 7.683], [10.072, 8.291, 7.698], [0.69, 6.358, 7.712], [2.904, 4.477, 7.681], [6.617, 2.171, 8.262], [8.82, 0.302, 8.274], [4.5, 4.114, 8.163], [9.474, 9.843, 8.262], [0.11, 7.918, 8.239], [2.311, 5.991, 8.243], [2.823, 8.768, 7.889], [0.62, 10.686, 8.55], [1.344, 9.008, 8.781], [3.231, 7.351, 8.8], [-1.169, 11.226, 8.73], [5.668, 5.173, 8.891], [7.32, 3.367, 9.318], [9.648, 1.551, 9.163], [8.498, 2.44, 10.056], [-0.307, 5.175, 8.23], [1.899, 3.262, 8.197], [9.297, 4.992, 6.381], [6.109, 4.133, 10.198], [4.992, 6.861, 8.613], [7.026, 6.9, 6.412], [4.041, 1.354, 8.259], [2.153, 8.037, 9.976], [10.915, 0.653, 9.835], [7.328, 4.923, 8.361], [0.286, 1.021, 7.715], [-1.578, 2.883, 8.251], [6.864, 8.974, 8.244], [9.072, 7.085, 8.171], [6.239, -0.571, 8.181]], "held_atoms": [0, 1, 2, 3, 4, 5, 6, 7, 8, 9, 10, 11, 12, 13, 14, 15, 16, 17, 18, 19, 20, 21, 22, 23, 24, 25, 26, 27, 28, 29, 30, 31, 32, 33, 34, 35, 36, 37, 38, 39, 40, 41, 42, 43, 44, 45, 46, 47], "kicked_atoms": [83], "direction_of_the_kick": [0, 0, 1], "moves_of_over_0.2_Å_by_the_end_of_the_trial_at_22.08_eV": {"N 56": [-0.41, -0.25, 0.17], "N 57": [-0.36, -0.27, 0.22], "Si 62": [-0.37, -0.02, 0.17], "Si 63": [-0.28, -0.17, 0.33], "N 70": [0.03, 0.03, 0.26], "Si 80": [0.23, -0.24, 0.56], "Si 82": [0.24, 0.31, -0.03], "Si 83": [0.81, -0.57, 5.29], "O 84": [-0.29, 1.06, 0.78], "O 88": [-0.06, 0.25, 0.01], "O 93": [1.29, -1.35, 1.07], "N 94": [-0.14, 0.32, 0.03], "O 95": [0.04, 0.21, 1.18], "O 96": [-1.03, 0.69, 0.25], "O 97": [0.11, -0.2, -0.01]}}, "run_times": ["r²SCAN relaxation in VASP (100 atoms): 468 s on 16 vCPUs (Intel Xeon).", "single point in VASP (r²SCAN), 7 runs (99 to 100 atoms): 118 to 2,942 s each on 16 vCPUs (AMD EPYC, Intel Xeon).", "single points of a free atom or molecule in VASP, in several spin states (r²SCAN) (1 atoms): 33 s on 16 vCPUs (AMD EPYC).", "a leg of a r²SCAN trajectory in VASP, 13 runs (100 atoms): 1,782 to 5,416 s each on 16 vCPUs (AMD EPYC, Intel Xeon).", "single points in VASP (r²SCAN, r²SCAN+rVV10, PBEsol, RPBE), 2 runs (99 to 100 atoms): 192 to 544 s each on 16 vCPUs (AMD EPYC).", "single points of a free atom or molecule in VASP, in several spin states (r²SCAN, r²SCAN+rVV10, PBEsol, RPBE) (1 atoms): 51 s on 16 vCPUs (AMD EPYC).", "r²SCAN single point in VASP, with Bader's charges by critic2 (100 atoms): 153 s on 16 vCPUs (AMD EPYC).", "single points in VASP (r²SCAN, HSE06), 2 runs (99 to 100 atoms): 342 to 1,940 s each on 16 vCPUs (AMD EPYC).", "single points of a free atom or molecule in VASP, in several spin states (r²SCAN, HSE06) (1 atoms): 46 s on 16 vCPUs (AMD EPYC)."]}